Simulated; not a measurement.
{"formula": "La3AmO7", "space_group": "Cmcm", "property": "Bader charges", "method": {"name": "r²SCAN, with Bader's analysis of the density", "program": "our DFT code", "known_error": "In our tests on over 100 crystals, our DFT code's and VASP's mean charges of an element differed by 0.01 e in the median, and by about 0.3 e at most, in perchlorates, where our DFT code's match a calculation with all the electrons."}, "notes": ["Sites are numbered by element in the order of the structure's list, and are given only where an element's atoms differ by 0.05 e or more.", "A Bader charge is not an oxidation state: in a salt it's usually smaller, and in an alloy it also counts how the atoms share the space.", "Our own script averages the atoms' charges, and gives any maximum of the density on a bond between two like atoms of a non-metal or metalloid to those atoms.", "The values leave out spin–orbit coupling.", "The remaining notes are on the crystal's structure and ground state.", "Nearly all the compounds of Am from which the hull is built are copies of like elements' compounds, so a missing competing phase is likelier than usual.", "A partly filled 5f shell has several states in r²SCAN, and a calculation can end in one that is up to 0.1 eV per atom above the lowest, with another gap and another ranking of the magnetic orders. In our tests against measurement, r²SCAN bound trivalent americium too weakly, by about 0.8 eV for each Am atom, and tetravalent by 0.4. So it can make americium divalent where it really isn't.", "r²SCAN puts the filled 5f levels of americium too high and the empty ones too low, so the real gap may be much wider than r²SCAN's, as it was by 1.5 to 2 eV in our tests of three dioxides.", "With spin–orbit coupling a gap in r²SCAN is usually too narrow, so it needn't be nearer the real one than the gap without.", "r²SCAN can choose the wrong magnetic order, or give one to a crystal that really has none."], "caution": "The crystal's structure or ground state is in some doubt; see the notes after the results.", "structure": {"cell": {"a": 7.851, "b": 11.228, "c": 8.015}, "sites": [["La", "4a", 0, 0, 0], ["La", "8g", 0.2344, 0.265, 0.25], ["Am", "4b", 0, 0.5, 0], ["O", "4c", 0, 0.1343, 0.25], ["O", "4c", 0, 0.4224, 0.25], ["O", "4c", 0, 0.871, 0.25], ["O", "16h", 0.2014, 0.3774, 0.5267]], "relaxed_in": "r²SCAN", "starting_structure": "a guess, made by putting other elements into another crystal's structure, with its cell estimated from like compounds, by learned potentials and a fit to DFT's volumes"}, "values": {"mean_charges_e": {"La": 2.15, "Am": 2.42, "O": -1.27}, "charges_of_unlike_sites_e": {"O1": -1.37, "O2": -1.2, "O3": -1.4, "O4": -1.23}, "mean_basin_volumes_Å3": {"La": 18.8, "Am": 15.1, "O": 15.0}}, "ground_state": {"method": "r²SCAN", "program": "our DFT code", "energy_above_hull_meV_per_atom": 0, "magnetic_order": "ferromagnetic"}, "notes_on_the_results": {"notes": ["The remaining notes are on the crystal's structure and ground state.", "The ground state's moments on americium are the spins alone, without the orbital moments that spin–orbit coupling brings. The real moments on americium, and their order, may be quite different, or they may vanish."]}, "run_times": {"this_property": ["Our DFT code, r²SCAN single point with Bader charges (22 atoms, 180 k-points, spin-polarised): 58 s on 16 vCPUs (Intel Xeon)."]}}